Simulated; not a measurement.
{"formula": "Y5SnBi4", "space_group": "I4/m", "property": "Mössbauer parameters", "of": {"nucleus": "119Sn"}, "method": {"name": "r²SCAN+rVV10", "program": "dft", "known_error": "In our tests its isomer shifts missed 27 measured ones by 0.12 mm/s on average, and its splittings were typically a quarter off, and too large for tin(II)."}, "notes": ["The parameters are for atoms at rest. Velocities are for the γ ray of 23.87 keV. The splitting has the sign of eQVzz, for the excited level's tabulated quadrupole moment Q of −132 mb (Stone, IAEA, INDC(NDS)-0833, 2021).", "The isomer shift is against CaSnO₃ or SnO₂, from the density at the nucleus by a straight line that is fitted to the measured shifts of 27 sites. How well it ranks similar crystals hasn't been tested.", "Spin–orbit coupling is left out, which can move the gradients at and beside Sn and Bi. In our tests it moved some heavy elements' by next to nothing, and Bi's in Bi₂Se₃ by over half."], "structure": {"cell": {"a": 9.922, "c": 6.272}, "sites": [["Y", "2a", 0, 0, 0], ["Y", "8h", 0.2038, 0.4005, 0], ["Sn", "2b", 0, 0, 0.5], ["Bi", "8h", 0.0982, 0.6993, 0]], "relaxed_in": "r²SCAN+rVV10", "starting_structure": "a calculated one from the Alexandria database"}, "values": {"sites": {"Sn": {"isomer_shift_mm_per_s": 1.93, "quadrupole_splitting_mm_per_s": -0.17, "Vzz_1e21_V_per_m2": 2.11, "asymmetry": 0, "Vzz_axis": "along c (towards a neighbouring Y)"}}}, "ground_state": {"method": "r²SCAN+rVV10", "program": "dft", "energy_above_hull_meV_per_atom": 47, "magnetic_order": "none"}, "notes_on_the_results": {"notes": ["At Sn, a coarser mesh of k-points changes the quadrupole splitting by 0.02 mm/s.", "By Löwdin's projections, Sn's valence shell holds 1.43 s and 3.33 p electrons, of which the p orbital along the axis of Vzz holds 1.09 electrons, and the two across it 1.12 each on average. These counts move charge from anions to cations, so they compare only between sites with like neighbours, and to about 0.03 electron. In our tests an imbalance of under 0.2 electron followed the gradient poorly. In a few test crystals an s electron was worth about +3.6 mm/s of shift, and a p electron −0.4.", "The remaining notes are on the crystal's structure and ground state.", "Spin–orbit coupling takes the ground state's density of states at the Fermi level from 0.30 to 0.24 per eV per atom."]}, "run_times": {"this_property": ["r²SCAN+rVV10 single point with electric field gradients, 2 runs (10 atoms): 13 s (640 k-points) and 26 s (1,296 k-points) on 16 vCPUs (AMD EPYC).", "r²SCAN+rVV10 single point (10 atoms, 320 k-points): 14 s on 16 vCPUs (AMD EPYC).", "Together these used 14 vCPU-minutes."]}}